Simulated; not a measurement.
{"formula": "HgCd2Te3", "space_group": "Cmc2_1", "property": "Seebeck coefficient against doping and temperature", "of": {"carriers": "holes"}, "method": {"name": "Boltzmann equation at a constant relaxation time, on HSE06's bands with spin–orbit coupling, as our own script fitted them to its levels and r²SCAN's", "program": "The DFT code and BoltzTraP2 26.3.1", "known_error": "In our tests on 16 doped crystals with gaps under 1 eV in r²SCAN, it missed 66 measured coefficients by 20 μV/K in the median, and nine in ten by under 70."}, "notes": ["BoltzTraP2 interpolated the bands from 121 k-points that symmetry leaves distinct, and misses further points near the edges by about 1 meV.", "Each mass is that of one parabolic band with as many holes and the same conductivity or Seebeck coefficient. Those are of the holes alone, and count the undoped crystal's own among them.", "The values without an axis are for grains of all orientations side by side.", "While one sign of carrier conducts, the coefficient depends on how the relaxation time changes with energy, and not on its length. The second set of values has scattering in proportion to the density of states, which in doped crystals missed measurements by more, nearly always falling short, and sometimes had the wrong sign.", "The highest power factor is sought among the dopings of 10¹⁷ to 10²¹ per cm³ that give the coefficient the carriers' own sign, and leave the Fermi level within 0.5 eV of the gap.", "Doping only moves the Fermi level in the static crystal's bands, which is crude at 10²¹ per cm³. Phonon drag and polarons are left out, and whether the crystal can be so doped or so heated isn't calculated.", "The remaining notes are on the crystal's structure and ground state.", "The ground state's two gaps alone don't show whether spin–orbit coupling has inverted the bands.", "Without spin–orbit coupling, a narrow gap in r²SCAN+rVV10 of a compound of Sb, Te, Hg or Tl can be too wide as well as too narrow.", "With spin–orbit coupling a gap in r²SCAN+rVV10 is usually too narrow, unless the bands are inverted, so it needn't be nearer the real one than the gap without."], "caution": "Some of these results are doubtful; see the notes after them.", "values": {"net_doping_per_cm3": [1e+18, 1e+19, 1e+20, 1e+21], "seebeck_coefficient_microvolt_per_K": {"300 K": [420, 241, 103, 26], "600 K": [544, 350, 172, 51], "900 K": [506, 408, 220, 73]}, "seebeck_coefficient_with_scattering_by_density_of_states_microvolt_per_K": {"300 K": [301, 135, 64, 12], "600 K": [442, 259, 116, 23], "900 K": [-264, 304, 158, 33]}, "seebeck_coefficient_by_axis_microvolt_per_K": {"a": {"300 K": [405, 228, 99, 28], "600 K": [535, 341, 168, 53], "900 K": [509, 403, 218, 73]}, "b": {"300 K": [406, 229, 98, 27], "600 K": [535, 341, 168, 51], "900 K": [508, 402, 217, 71]}, "c": {"300 K": [472, 282, 113, 24], "600 K": [568, 371, 181, 50], "900 K": [501, 419, 227, 75]}}, "conductivity_over_relaxation_time_1e18_per_ohm_m_s": {"300 K": [0.053, 0.49, 4.3, 37], "600 K": [0.045, 0.44, 4.2, 37], "900 K": [0.046, 0.42, 4.1, 36]}, "conductivity_over_relaxation_time_by_axis_1e18_per_ohm_m_s": {"a": {"300 K": [0.063, 0.56, 4.5, 38], "600 K": [0.048, 0.47, 4.4, 37], "900 K": [0.048, 0.44, 4.2, 36]}, "b": {"300 K": [0.062, 0.56, 4.5, 38], "600 K": [0.048, 0.47, 4.4, 37], "900 K": [0.048, 0.44, 4.2, 36]}, "c": {"300 K": [0.033, 0.34, 4.0, 37], "600 K": [0.038, 0.39, 4.0, 36], "900 K": [0.043, 0.39, 4.0, 35]}}, "undoped_seebeck_coefficient_microvolt_per_K": {"600 K": -504, "900 K": -332}, "undoped_seebeck_coefficient_with_scattering_by_density_of_states_microvolt_per_K": {"600 K": -637, "900 K": -421}, "undoped_seebeck_coefficient_by_axis_microvolt_per_K": {"a": {"600 K": -482, "900 K": -319}, "b": {"600 K": -483, "900 K": -320}, "c": {"600 K": -543, "900 K": -355}}, "undoped_conductivity_over_relaxation_time_1e18_per_ohm_m_s": {"600 K": 0.0017, "900 K": 0.037}, "undoped_conductivity_over_relaxation_time_by_axis_1e18_per_ohm_m_s": {"a": {"600 K": 0.0016, "900 K": 0.035}, "b": {"600 K": 0.0017, "900 K": 0.036}, "c": {"600 K": 0.0018, "900 K": 0.039}}, "undoped_carriers_of_each_sign_per_cm3": {"600 K": 4500000000000000.0, "900 K": 1.1e+17}, "fermi_level_below_the_valence_band_top_eV": {"300 K": [-0.05, 0.01, 0.11, 0.43], "600 K": [-0.18, -0.06, 0.09, 0.42], "900 K": [-0.33, -0.15, 0.05, 0.41]}, "conductivity_mass_in_electron_masses": {"300 K": [0.53, 0.58, 0.65, 0.75], "600 K": [0.63, 0.63, 0.66, 0.77], "900 K": [0.67, 0.67, 0.69, 0.79]}, "seebeck_mass_in_electron_masses": {"300 K": [0.56, 0.63, 0.8, 0.88], "600 K": [0.74, 0.75, 0.81, 0.87], "900 K": [0.8, 0.8, 0.82, 0.84]}, "highest_power_factor_over_relaxation_time_1e10_W_per_m_K2_s": {"300 K": 4.6, "600 K": 13, "900 K": 24}, "doping_at_that_power_factor_per_cm3": {"300 K": 9e+19, "600 K": 2e+20, "900 K": 3e+20}, "seebeck_coefficient_at_that_power_factor_microvolt_per_K": {"300 K": 111, "600 K": 127, "900 K": 136}, "gap_of_these_bands_eV": 0.76}, "structure": {"cell": {"a": 13.802, "b": 7.971, "c": 7.563}, "sites": [["Hg", "4a", 0, 0.1668, 0], ["Cd", "8b", 0.1669, 0.3333, 0.4988], ["Te", "4a", 0, 0.167, 0.374], ["Te", "8b", 0.1669, 0.3338, 0.8723]], "relaxed_in": "r²SCAN+rVV10", "starting_structure": "a calculated one from the Open Quantum Materials Database"}, "ground_state": {"method": "r²SCAN+rVV10", "program": "dft", "energy_above_hull_meV_per_atom": 8, "magnetic_order": "none"}, "notes_on_the_results": {"notes": ["The bands are r²SCAN's, corrected by a fit to HSE06's own levels at 38 k-points. Near the edges the fit misses a point that is left out of it by about 1 meV, on average.", "The bands have a gap of 0.76 eV, against a gap of 0.44 eV in r²SCAN with spin–orbit coupling.", "Within 0.3 eV of their top, the valence bands have maxima at Γ (one valley) and at Γ (one valley, 0.06 eV lower).", "The undoped crystal's own electrons and holes change the coefficient by 10 μV/K or more up to 10¹⁸ per cm³ at 900 K, and the second set's often at heavier doping and lower temperature too. Those values hang on the gap, and on giving electrons and holes the same relaxation time.", "The undoped values hang on the gap, and the coefficient above all on the assumption that electrons and holes have the same relaxation time. At 600 K they hold only for a perfect crystal, since a real one's defects can outnumber so few carriers. At 300 K the gap is too wide for the sums to give them."]}, "run_times": {"this_property": ["r²SCAN single point, 2 runs (12 atoms): 16 s (3×3×3 k-mesh) and 32 s (90 k-points) on 4 vCPUs (AMD EPYC).", "r²SCAN single point with band energies (12 atoms, 60 k-points, bands at 70 k-points): 29 s on 16 vCPUs (AMD EPYC).", "r²SCAN single point with band energies (12 atoms, 60 k-points, bands at 4 k-points): 26 s on 4 vCPUs (AMD EPYC).", "r²SCAN+SOC single point with band energies, 7 runs (12 atoms, 48 k-points): from 29 s (bands at 10 k-points) to 2.0 min (bands at 59 k-points) on 16 vCPUs (AMD EPYC), summing to 6.1 min.", "Gaussian-process model of a hybrid's correction to the bands, 3 runs: 1 s each on 4 vCPUs (AMD EPYC), summing to 3 s.", "HSE06+SOC single point with band energies, 5 runs (12 atoms, 3×3×3 k-mesh, bands at 6 k-points, light settings): 4.0 to 5.4 min each on 16 vCPUs (AMD EPYC), summing to 23 min.", "BoltzTraP2, band interpolation and Boltzmann transport (12 atoms, 12 bands, 121 irreducible k-points): 4 s on 4 vCPUs (AMD EPYC).", "BoltzTraP2, band interpolation and search for valleys (12 atoms, 12 bands, 121 irreducible k-points): 5 s on 4 vCPUs (AMD EPYC).", "Together these used 8.0 vCPU-hours."]}}